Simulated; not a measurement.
{"material": "amorphous Al₃₁Bi₁₇Ge₁₁Te₄₁ oxide", "family": "optical oxide films and glasses", "design": {"base": "Te", "second": "Al", "second_percent": 31, "third": "Bi", "third_percent": 17, "fourth": "Ge", "fourth_percent": 11}, "nominal_atomic_percent": {"Al": 11.23, "Bi": 6.16, "Ge": 3.99, "O": 63.77, "Te": 14.86}, "method": "One cell of this glass, which learned potentials quenched from the melt and DFT then relaxed. One cell's values scatter about the glass's. Springs kept the hot anions from pairing. So fast a quench leaves more disorder than a real glass has, and the composition may really crystallise or unmix. VASP then calculated the cells in r²SCAN+rVV10 at one k-point, without spin. A cell counts as relaxed if no force is over 0.15 eV/Å. A learned potential proposes how the ions follow a strain or a field, and directions in which it slides are pinned. That can leave one cell's modulus a fifth too high. The moduli are Voigt's averages, an upper bound. Neighbours are counted within 1.32 times the cation's usual distance to its three nearest anions, and their means are over the cations. The mean bond length averages each kind of bond's median. The formation energy is from the elements' crystals and molecules, whose runs had their own cutoff and k-meshes, with no correction. The electrons' responses are plain r²SCAN's. ε∞ and the Born charges are from our DFT code, by perturbation theory on a 3×3×3 mesh, and the ions' part of κ from its r²SCAN+rVV10 forces at one k-point. For the charges and the ions' part, our DFT code first relaxed each cell's atoms and volume again, in r²SCAN+rVV10. ε∞, the other values and any relaxed structure shown are of the cells as VASP had relaxed them. The spectrum is VASP's, of independent electrons on a 2×2×2 mesh, with the empty bands raised by HSE06's shift. Tauc's line is fitted where α is 30,000 to 200,000 per cm, and no gap is given where it ends well below the cells' lowest transitions. The index is at 633 nm, from our DFT code's ε∞, with that spectrum's dispersion.", "check_against_measurements": {"summary": "Against measurements on dense films and bulk glasses of oxides and oxynitrides, this method's mean error, and its root-mean-square error in a change, were: density 1% low and 5% (45 cases); Young's modulus 18% low and 21% (29 cases); index 1% high and 3% (34 cases); dielectric constant κ 3% low and 37% (76 cases); Tauc gap 13% low and 23% (31 cases, and 1 with no value). Over amorphous materials of all sorts, they were 1% high and 2% for 50 bond lengths, and 1% high and 13% for 53 coordination numbers. No formation energy or thermal conductivity was compared. Those cases had ε∞, the Born charges and the forces from VASP, so the index and κ with our DFT code's haven't been compared with measurements.", "properties": {"density": {"bar": "met", "least_change_taken_as_resolved": "12%"}, "Young's modulus": {"bar": "missed, with an error in a change of 21% (23% among films), against a bar of 11% and 64% for predicting no change", "least_change_taken_as_resolved": "26%"}, "refractive index": {"bar": "missed, with an error in a change of 4.1% among films, against a bar of 3.5% and 19% for predicting no change", "least_change_taken_as_resolved": "7%"}, "dielectric constant κ": {"bar": "missed, with an error in a change of 37% (45% among films), against a bar of 15% and 90% for predicting no change", "least_change_taken_as_resolved": "57%"}, "Tauc gap": {"bar": "missed, with an error in a change of 23%, against a bar of 9% and 39% for predicting no change", "least_change_taken_as_resolved": "26%"}, "mean bond length": {"bar": "missed, with an error in a change of 2.7% among films, against a bar of 2% and 22% for predicting no change", "least_change_taken_as_resolved": "4%"}, "mean coordination number": {"bar": "missed, with an error in a change of 13% (15% among films), against a bar of 10% and 69% for predicting no change", "least_change_taken_as_resolved": "17%"}}}, "atoms_in_the_cell": {"Al": 12, "Bi": 6, "Ge": 4, "O": 65, "Te": 15}, "density_g_per_cm3": 5.073, "youngs_modulus_gpa": 50.226, "mean_coordination": 4.324, "mean_bond_length_angstrom": 1.94, "formation_energy_ev_per_atom": -1.846, "static_dielectric_constant": 14.878, "refractive_index": 1.943, "tauc_gap_ev": 4.125, "bulk_modulus_gpa": 31.788, "shear_modulus_gpa": 20.307, "electronic_dielectric_constant": 3.616, "hse06_gap_between_levels_at_gamma_ev": 4.094, "failures": [], "structure_from_the_learned_potential": {"cubic_cell_side_angstrom": 11.65, "positions_angstrom": {"Al": [[8.089, 3.466, 6.684], [10.853, 1.996, 3.674], [3.865, 0.253, 8.992], [6.188, 9.635, 9.761], [1.585, 7.48, 5.631], [4.817, 2.953, 7.029], [5.163, 1.719, 4.262], [8.179, 2.903, 3.097], [10.409, 0.846, 6.638], [10.546, 4.947, 4.024], [6.025, 10.52, 5.099], [1.581, 0.992, 11.218]], "Bi": [[9.312, 9.172, 6.064], [11.127, 8.021, 2.841], [0.749, 3.3, 6.436], [6.817, 0.95, 8.238], [4.01, 9.181, 2.169], [5.68, 7.905, 6.894]], "Ge": [[4.13, 7.64, 10.311], [2.318, 9.278, 8.144], [7.517, 9.52, 3.1], [8.062, 0.78, 4.961]], "O": [[7.283, 11.109, 3.846], [4.354, 2.089, 2.697], [10.099, 9.02, 0.176], [4.624, 11.639, 4.395], [11.388, 1.593, 5.305], [8.124, 4.329, 5.184], [0.067, 5.501, 2.776], [6.533, 3.092, 7.35], [2.198, 8.995, 6.371], [2.339, 5.408, 9.857], [8.808, 1.91, 6.336], [10.374, 6.732, 7.793], [9.618, 1.432, 11.444], [7.103, 2.169, 10.311], [0.946, 3.047, 3.476], [0.38, 1.877, 10.295], [6.886, 2.098, 4.128], [2.498, 4.836, 1.765], [9.91, 3.527, 3.197], [6.623, 0.339, 6.044], [8.867, 4.369, 7.981], [9.308, 11.275, 5.755], [7.147, 4.653, 2.936], [9.014, 8.872, 3.669], [9.514, 9.404, 8.355], [4.309, 2.688, 5.417], [0.73, 8.934, 8.745], [11.144, 2.125, 7.72], [2.164, 1.975, 0.975], [2.881, 9.572, 3.92], [7.804, 6.682, 6.727], [4.02, 6.424, 0.265], [5.271, 8.763, 10.977], [2.99, 6.721, 4.881], [7.728, 10.143, 10.502], [6.638, 8.433, 8.603], [7.712, 2.765, 1.376], [9.63, 0.593, 8.85], [2.983, 0.761, 10.322], [0.137, 7.859, 4.775], [4.672, 9.891, 6.155], [9.354, 6.239, 3.91], [0.034, 10.095, 2.697], [2.789, 10.933, 7.995], [6.881, 6.895, 1.368], [4.65, 1.523, 8.046], [11.424, 11.07, 7.248], [5.403, 5.36, 5.425], [2.07, 7.82, 2.017], [7.574, 9.73, 1.369], [9.139, 1.322, 3.613], [11.101, 4.605, 5.605], [4.971, 6.199, 9.484], [3.713, 8.31, 8.621], [5.417, 11.073, 9.227], [3.834, 4.22, 7.8], [2.503, 8.084, 10.915], [11.507, 1.118, 2.286], [5.866, 9.102, 3.617], [1.436, 6.499, 7.11], [0.203, 4.4, 8.435], [0.695, 11.24, 0.217], [4.787, 6.091, 2.905], [7.14, 9.259, 5.928], [3.638, 11.222, 1.501]], "Te": [[2.088, 6.639, 0.558], [10.939, 10.444, 8.959], [10.88, 11.228, 1.407], [5.894, 5.378, 1.484], [0.5, 6.196, 8.697], [2.824, 0.988, 2.465], [3.074, 10.678, 5.432], [7.75, 1.311, 0.183], [10.363, 2.258, 9.558], [3.872, 5.138, 4.381], [3.977, 4.557, 9.637], [8.305, 8.685, 11.569], [0.812, 3.96, 1.847], [8.649, 6.191, 8.336], [7.54, 5.939, 4.43]]}}, "structure_relaxed_by_dft": {"cubic_cell_side_angstrom": 11.644, "positions_angstrom": {"Al": [[8.082, 3.498, 6.697], [10.846, 2.0, 3.672], [3.884, 0.261, 9.038], [6.221, 9.616, 9.77], [1.569, 7.512, 5.63], [4.812, 2.94, 7.039], [5.171, 1.735, 4.265], [8.169, 2.884, 3.05], [10.391, 0.832, 6.674], [10.528, 4.954, 4.008], [6.015, 10.537, 5.082], [1.579, 1.046, 11.223]], "Bi": [[9.33, 9.154, 6.01], [11.146, 8.05, 2.814], [0.776, 3.286, 6.391], [6.818, 0.947, 8.226], [4.01, 9.202, 2.161], [5.696, 7.91, 6.862]], "Ge": [[4.163, 7.591, 10.321], [2.34, 9.25, 8.168], [7.501, 9.522, 3.101], [8.067, 0.798, 4.956]], "O": [[7.276, 11.122, 3.822], [4.364, 2.119, 2.698], [10.065, 8.945, 0.311], [4.61, 0.005, 4.389], [11.358, 1.583, 5.309], [8.108, 4.375, 5.207], [0.056, 5.502, 2.758], [6.529, 3.078, 7.349], [2.212, 9.01, 6.383], [2.35, 5.417, 9.861], [8.815, 1.941, 6.343], [10.407, 6.678, 7.687], [9.563, 1.378, 11.354], [7.047, 2.128, 10.3], [0.908, 3.055, 3.476], [0.347, 1.94, 10.347], [6.89, 2.116, 4.113], [2.473, 4.824, 1.794], [9.885, 3.534, 3.187], [6.616, 0.355, 6.026], [8.781, 4.447, 8.009], [9.295, 11.281, 5.757], [7.13, 4.626, 2.928], [9.03, 8.897, 3.637], [9.542, 9.292, 8.355], [4.309, 2.695, 5.421], [0.734, 8.9, 8.763], [11.233, 2.076, 7.736], [2.161, 2.011, 1.009], [2.875, 9.593, 3.933], [7.844, 6.757, 6.688], [4.019, 6.375, 0.304], [5.32, 8.711, 10.979], [2.965, 6.765, 4.853], [7.779, 10.079, 10.516], [6.666, 8.427, 8.59], [7.729, 2.74, 1.322], [9.633, 0.599, 8.75], [2.99, 0.888, 10.318], [0.108, 7.915, 4.799], [4.67, 9.914, 6.162], [9.328, 6.239, 3.861], [0.074, 10.126, 2.666], [2.79, 10.916, 8.078], [6.803, 6.783, 1.294], [4.651, 1.491, 8.031], [11.39, 10.989, 7.224], [5.354, 5.414, 5.469], [2.076, 7.816, 2.038], [7.483, 9.635, 1.357], [9.139, 1.32, 3.591], [11.086, 4.611, 5.589], [4.981, 6.131, 9.515], [3.726, 8.258, 8.63], [5.427, 11.065, 9.291], [3.831, 4.2, 7.821], [2.554, 8.08, 10.965], [11.484, 1.137, 2.262], [5.832, 9.126, 3.624], [1.459, 6.528, 7.108], [0.264, 4.385, 8.365], [0.706, 11.268, 0.205], [4.768, 6.042, 2.93], [7.137, 9.269, 5.877], [3.641, 11.265, 1.507]], "Te": [[2.098, 6.638, 0.581], [10.931, 10.374, 8.935], [10.888, 11.237, 1.388], [5.807, 5.292, 1.493], [0.493, 6.179, 8.653], [2.844, 1.023, 2.481], [3.077, 10.679, 5.444], [7.722, 1.267, 0.156], [10.364, 2.246, 9.515], [3.838, 5.168, 4.431], [3.953, 4.517, 9.655], [8.289, 8.611, 11.59], [0.793, 3.958, 1.846], [8.67, 6.284, 8.303], [7.536, 5.932, 4.386]]}}, "run_times": ["r²SCAN response to a field in our DFT code, 8 runs (97 to 102 atoms): 30 to 36 s each on one H100.", "r²SCAN+rVV10 relaxation in our DFT code, 4 runs (97 to 102 atoms): 63 to 235 s each on 8 vCPUs (AMD EPYC, Intel Xeon).", "r²SCAN+rVV10 force constants in our DFT code, along moves proposed by the learned potential PET-MAD-S 1.6, 4 runs (97 to 102 atoms): 230 to 443 s each on 8 vCPUs (AMD EPYC, Intel Xeon)."]}